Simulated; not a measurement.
{"series": "The resistance of the Σ19 (32-50) twin boundary in WC type conductors", "what_changes": "the conductor, and with it any crystal structure and the boundary's lowest form, such as which element lies on its plane", "about": "These values are gathered from the members' own records, and the series may have further members that aren't given here. A pair of members is compared in the methods that have both. The methods disagree on it if two put it in opposite orders, each by more than any stated margin, and it's otherwise too close to tell if one is within that margin. Signs are counted likewise. A percentage is null where the mean size is within the margin. Agreement between methods doesn't show that they're right.", "quantities": [{"quantity": "the specific resistance at 300 K, in fΩ m²", "methods_and_checks": [{"for": ["MoP (WC type)", "TaN (WC type)"], "about": "Landauer transmission from plane-wave DFT, in r²SCAN, PBEsol and LAK (the meta-GGA of Lebeda, Aschebrock and Kümmel), across one flat, ordered boundary that r²SCAN relaxed from potentials' proposals. The resistance leaves out the perfect crystals' ballistic one. We found no usable measurement of the resistance of a boundary or fault in such a compound. On elemental metals' clean boundaries this method missed its lab check, as in earlier studies, since real polycrystals resisted up to several times as much."}, {"for": ["WC (WC type)"], "about": "Landauer transmission from plane-wave DFT, in r²SCAN, PBEsol, LAK (the meta-GGA of Lebeda, Aschebrock and Kümmel) and PBEsol+SOC (with spin–orbit coupling), across one flat, ordered boundary that r²SCAN relaxed from potentials' proposals. The resistance leaves out the perfect crystals' ballistic one. We found no usable measurement of the resistance of a boundary or fault in such a compound. On elemental metals' clean boundaries this method missed its lab check, as in earlier studies, since real polycrystals resisted up to several times as much."}], "members": [{"member": "MoP (WC type)", "r²SCAN": 2.68, "PBEsol": 2.48, "LAK": 2.88}, {"member": "TaN (WC type)", "note": "Few or none of the search's random starts led straight to this form, so a lower one may well exist. In r²SCAN, PBEsol and LAK: a crystal has few channels. ", "r²SCAN": 979.0, "PBEsol": 308.0, "LAK": 2030.0}, {"member": "WC (WC type)", "r²SCAN": 10.6, "PBEsol": 10.0, "LAK": 11.3, "PBEsol+SOC": 10.6}], "agreement": {"margin": 0.02, "all methods": {"on_each_member's_sign": {"agree": 3, "disagree": 0}, "on_each_pair's_order": {"agree": 3, "disagree": 0}}, "PBEsol against r²SCAN": {"on_each_member's_sign": {"agree": 3, "disagree": 0}, "on_each_pair's_order": {"agree": 3, "disagree": 0}, "mean_difference": -224.0, "mean_absolute_difference_as_percent_of_the_mean_size": 67.7, "mean_absolute_difference_in_changes_between_members_as_percent_of_their_mean_size": 68.7}, "LAK against r²SCAN": {"on_each_member's_sign": {"agree": 3, "disagree": 0}, "on_each_pair's_order": {"agree": 3, "disagree": 0}, "mean_difference": 351.0, "mean_absolute_difference_as_percent_of_the_mean_size": 106.0, "mean_absolute_difference_in_changes_between_members_as_percent_of_their_mean_size": 107.6}}}]}